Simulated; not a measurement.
{"formula": "Cs3Tb2Br9", "space_group": "R-3c", "property": "phonon spectrum", "method": {"name": "harmonic phonons by finite displacements in r²SCAN+rVV10", "program": "Our DFT code for the forces and phonopy 4.13 for the interpolation, with our own scripts for the force constants and sums", "known_error": "In our tests of r²SCAN on insulators without moments, the highest optical frequency at Γ, without any longitudinal shift, was typically 1.3% from the measured one (91 crystals) and the entropy at 298 K 1.2% (62), with nine in ten within about 6 and 4%, but one soft polar mode was 30% too low."}, "notes": ["The force constants are from frozen waves at 4 distinct wavevectors, on a superlattice that is at least 20 Å across.", "The LO–TO splitting is from Born charges and ε∞ found by perturbation theory in our DFT code with r²SCAN.", "The optical frequencies at Γ are without the shift of the longitudinal modes.", "The sums over the modes are given whether or not the crystal survives to each temperature, and leave out anharmonicity and thermal expansion.", "The sums also lack the part of the 4f electrons that are held in the core.", "An instability between the calculated wavevectors could be missed, as could a weak one to a uniform strain.", "The Debye temperature is that of a Debye spectrum with the same mean frequency, and can lie far from the usual one, which rests on the sound waves.", "The dispersion's lines are in the reciprocal axes of the conventional cell, and run from Γ up to the wave that doubles the primitive cell. A point with * is interpolated, which is least sure for the lowest branches, and can make a real mode imaginary. At ζ = 0 the longitudinal modes have their shift for that direction.", "Wavevectors q are in the reciprocal axes of the conventional cell.", "Our tests of these vibrations against measurement had no crystal with a partly filled 4f shell in the core.", "The remaining notes are on the crystal's structure and ground state.", "Tb is calculated as trivalent, with its 4f electrons held in the core, so their moment and levels are left out. Its PAW file is pslibrary's, regenerated with an added f projector that was set by agreement with VASP.", "The gap in r²SCAN+rVV10 is usually too narrow, but the 4f levels that are left out, above all Pr's and Tb's, can really lie inside a wide gap, and make the real one narrower still."], "structure": {"cell": {"a": 13.544, "c": 19.119}, "sites": [["Cs", "18e", 0.3375, 0, 0.25], ["Tb", "12c", 0, 0, 0.1485], ["Br", "18e", 0.8408, 0, 0.25], ["Br", "36f", 0.0067, 0.1812, 0.416]], "relaxed_in": "r²SCAN+rVV10", "starting_structure": "a measured one from the Crystallography Open Database"}, "values": {"has_imaginary_modes": false, "highest_frequency_cm-1": 212, "optical_frequencies_at_gamma_cm-1": [21, 30, 32, 32, 38, 38, 38, 39, 39, 39, 40, 40, 44, 44, 44, 45, 47, 47, 47, 48, 48, 48, 48, 51, 51, 51, 51, 54, 54, 54, 56, 57, 57, 57, 57, 57, 61, 62, 65, 66, 66, 69, 69, 71, 71, 72, 72, 75, 75, 75, 82, 91, 91, 91, 91, 91, 91, 116, 116, 116, 116, 134, 134, 137, 137, 141, 146, 160, 163, 176, 178, 184, 184, 190, 190, 193, 194, 194, 198, 198, 198], "highest_longitudinal_frequency_at_gamma_cm-1": 212, "frequencies_at_zone_boundary_cm-1": {"q = (0, 1/2, 1)": [20, 25, 26, 27, 28, 31, 32, 33, 37, 37, 38, 38, 39, 41, 41, 42, 42, 43, 43, 44, 45, 46, 47, 48, 48, 49, 50, 50, 52, 52, 54, 55, 55, 56, 56, 58, 58, 59, 61, 62, 64, 64, 66, 67, 68, 69, 70, 73, 73, 74, 74, 76, 77, 83, 86, 89, 92, 93, 93, 93, 116, 116, 116, 116, 134, 134, 137, 140, 143, 151, 161, 161, 179, 180, 183, 186, 186, 190, 192, 193, 196, 198, 199, 212], "q = (1/2, 0, 1/2)": [21, 21, 22, 22, 32, 32, 33, 33, 35, 35, 39, 39, 40, 40, 42, 42, 42, 42, 43, 43, 44, 44, 45, 45, 50, 50, 51, 51, 52, 52, 54, 54, 57, 57, 59, 59, 59, 59, 63, 63, 63, 63, 66, 66, 68, 68, 70, 70, 74, 74, 76, 76, 79, 79, 90, 90, 92, 92, 92, 92, 116, 116, 116, 116, 135, 135, 137, 137, 146, 146, 162, 162, 178, 178, 184, 184, 190, 190, 192, 192, 196, 196, 207, 207], "q = (0, 0, 3/2)": [27, 27, 28, 28, 28, 28, 35, 35, 35, 35, 36, 36, 40, 40, 40, 40, 41, 41, 44, 44, 44, 44, 47, 47, 47, 47, 51, 51, 51, 51, 55, 55, 55, 55, 56, 56, 62, 62, 64, 64, 64, 64, 65, 65, 70, 70, 70, 70, 74, 74, 74, 74, 79, 79, 89, 89, 92, 92, 92, 92, 116, 116, 116, 116, 136, 136, 136, 136, 147, 147, 161, 161, 183, 183, 184, 184, 184, 184, 195, 195, 202, 202, 202, 202]}, "dispersion_cm-1": {"(ζ, 0, 0)": {"ζ = 0": [0, 0, 0, 21, 30, 32, 32, 38, 38, 38, 39, 39, 39, 40, 41, 44, 44, 44, 45, 47, 47, 47, 48, 48, 48, 48, 51, 51, 51, 54, 54, 54, 56, 57, 57, 57, 57, 57, 61, 62, 64, 65, 67, 67, 69, 69, 71, 71, 72, 72, 75, 75, 77, 82, 91, 91, 91, 91, 91, 93, 116, 116, 117, 117, 134, 134, 137, 139, 141, 146, 160, 163, 176, 178, 184, 184, 190, 193, 193, 194, 198, 198, 198, 212], "ζ = 3/4*": [19, 22, 24, 28, 31, 33, 33, 34, 34, 36, 36, 39, 39, 40, 41, 41, 42, 43, 44, 44, 44, 45, 47, 47, 48, 48, 49, 51, 51, 51, 54, 54, 55, 55, 57, 58, 60, 60, 61, 62, 64, 66, 67, 67, 69, 69, 70, 70, 73, 75, 75, 75, 76, 83, 86, 91, 91, 92, 92, 93, 116, 116, 116, 116, 135, 135, 136, 138, 142, 152, 161, 162, 179, 182, 183, 185, 187, 190, 192, 194, 196, 199, 200, 209], "ζ = 3/2": [20, 25, 26, 27, 28, 31, 32, 33, 37, 37, 38, 38, 39, 41, 41, 42, 42, 43, 43, 44, 45, 46, 47, 48, 48, 49, 50, 50, 52, 52, 54, 55, 55, 56, 56, 58, 58, 59, 61, 62, 64, 64, 66, 67, 68, 69, 70, 73, 73, 74, 74, 76, 77, 83, 86, 89, 92, 93, 93, 93, 116, 116, 116, 116, 134, 134, 137, 140, 143, 151, 161, 161, 179, 180, 183, 186, 186, 190, 192, 193, 196, 198, 199, 212]}, "(ζ, ζ, 0)": {"ζ = 0": [0, 0, 0, 21, 30, 32, 32, 38, 38, 38, 39, 39, 39, 40, 41, 44, 44, 44, 45, 47, 47, 47, 48, 48, 48, 48, 51, 51, 51, 54, 54, 54, 56, 57, 57, 57, 57, 57, 61, 62, 64, 65, 67, 67, 69, 69, 71, 71, 72, 72, 75, 75, 77, 82, 91, 91, 91, 91, 91, 93, 116, 116, 117, 117, 134, 134, 137, 139, 141, 146, 160, 163, 176, 178, 184, 184, 190, 193, 193, 194, 198, 198, 198, 212], "ζ = 1/3*": [16, 21, 25, 27, 28, 32, 33, 33, 36, 37, 38, 38, 38, 41, 41, 42, 42, 42, 43, 43, 46, 46, 46, 48, 48, 50, 51, 51, 53, 53, 54, 54, 55, 55, 57, 58, 59, 60, 62, 62, 62, 64, 66, 66, 68, 69, 70, 71, 73, 74, 75, 76, 77, 83, 87, 90, 91, 92, 92, 93, 116, 116, 116, 116, 134, 135, 137, 139, 142, 150, 161, 162, 178, 180, 185, 186, 186, 189, 192, 192, 196, 199, 201, 212], "ζ = 1/2": [20, 25, 26, 27, 28, 31, 32, 33, 37, 37, 38, 38, 39, 41, 41, 42, 42, 43, 43, 44, 45, 46, 47, 48, 48, 49, 50, 50, 52, 52, 54, 55, 55, 56, 56, 58, 58, 59, 61, 62, 64, 64, 66, 67, 68, 69, 70, 73, 73, 74, 74, 76, 77, 83, 86, 89, 92, 93, 93, 93, 116, 116, 116, 116, 134, 134, 137, 140, 143, 151, 161, 161, 179, 180, 183, 186, 186, 190, 192, 193, 196, 198, 199, 212]}, "(0, 0, ζ)": {"ζ = 0": [0, 0, 0, 21, 30, 32, 32, 38, 38, 38, 39, 39, 39, 40, 40, 44, 44, 44, 46, 47, 47, 47, 48, 48, 48, 48, 51, 51, 51, 53, 54, 54, 54, 57, 57, 57, 57, 57, 57, 61, 62, 67, 67, 69, 69, 71, 71, 72, 72, 74, 75, 75, 75, 82, 91, 91, 91, 91, 91, 91, 116, 116, 117, 117, 134, 134, 137, 137, 146, 155, 160, 163, 178, 184, 184, 190, 190, 192, 193, 194, 194, 198, 198, 198], "ζ = 3/4*": [15, 15, 22, 28, 29, 34, 34, 34, 35, 35, 37, 37, 40, 40, 41, 42, 42, 42, 45, 46, 46, 46, 48, 48, 48, 49, 49, 51, 51, 52, 53, 53, 55, 56, 56, 56, 60, 61, 61, 65, 65, 66, 66, 66, 69, 69, 71, 71, 73, 73, 76, 76, 76, 82, 88, 91, 91, 92, 92, 93, 116, 116, 116, 116, 135, 135, 137, 137, 142, 154, 161, 162, 179, 183, 183, 188, 189, 189, 194, 194, 195, 197, 203, 203], "ζ = 3/2": [27, 27, 28, 28, 28, 28, 35, 35, 35, 35, 36, 36, 40, 40, 40, 40, 41, 41, 44, 44, 44, 44, 47, 47, 47, 47, 51, 51, 51, 51, 55, 55, 55, 55, 56, 56, 62, 62, 64, 64, 64, 64, 65, 65, 70, 70, 70, 70, 74, 74, 74, 74, 79, 79, 89, 89, 92, 92, 92, 92, 116, 116, 116, 116, 136, 136, 136, 136, 147, 147, 161, 161, 183, 183, 184, 184, 184, 184, 195, 195, 202, 202, 202, 202]}}, "density_of_states": {"bin_width_cm-1": 20, "percent_of_modes": [1, 14, 29, 19, 8, 5, 5, 2, 4, 10, 2]}, "mean_frequency_cm-1": 86, "mean_frequency_by_element_cm-1": {"Cs": 45, "Tb": 112, "Br": 94}, "debye_temperature_of_the_mean_frequency_K": 165, "widest_gap_cm-1": 23, "branch_groups": [{"branches": 60, "range_cm-1": [0, 93], "kinetic_energy_percent": {"Br": 59, "Cs": 30, "Tb": 11}}, {"branches": 4, "range_cm-1": [116, 117], "kinetic_energy_percent": {"Br": 97}}, {"branches": 8, "range_cm-1": [134, 163], "kinetic_energy_percent": {"Br": 87, "Tb": 13}}, {"branches": 12, "range_cm-1": [176, 212], "kinetic_energy_percent": {"Br": 66, "Tb": 34}}], "zero_point_energy_meV_per_atom": 16.0, "vibrational_free_energy_meV_per_atom": {"50 K": 13, "100 K": 3, "200 K": -33, "298 K": -82, "600 K": -274, "1000 K": -589}, "vibrational_entropy_J_per_K_mol_atoms": {"50 K": 13.2, "100 K": 26.3, "200 K": 42.2, "298 K": 51.8, "600 K": 69.1, "1000 K": 81.8}, "isochoric_heat_capacity_J_per_K_mol_atoms": {"50 K": 16.0, "100 K": 21.4, "200 K": 23.9, "298 K": 24.5, "600 K": 24.8, "1000 K": 24.9}, "isochoric_specific_heat_at_298_K_J_per_g_K": 0.238, "mean_on_site_force_constant_N_per_m": {"Cs": 17, "Tb": 158, "Br": 55}, "rms_displacement_along_one_axis_at_298_K_Å": {"Cs": 0.186, "Tb": 0.137, "Br": 0.174}, "rms_displacement_along_one_axis_at_0_K_Å": {"Cs": 0.055, "Tb": 0.04, "Br": 0.056}, "rms_displacement_by_axis_at_298_K_Å": {"Cs": {"c": 0.19, "perpendicular to c": 0.184}, "Tb": {"c": 0.146, "perpendicular to c": 0.132}, "Br": {"c": 0.177, "perpendicular to c": 0.173}}}, "ground_state": {"method": "r²SCAN+rVV10", "program": "our DFT code", "energy_above_hull_meV_per_atom": 0, "magnetic_order_without_4f_moments": "none"}, "notes_on_the_results": {"notes": ["The zone's boundary is listed only where a wave doubles the cell. The softest mode there has 61% of its kinetic energy on Br and 31% on Tb, and moves the atoms mostly along c. Br moves furthest."]}, "run_times": {"this_property": ["Our DFT code, r²SCAN+rVV10 single point (28 atoms, 16 k-points): 38 s on 4 vCPUs (AMD EPYC).", "Our DFT code, r²SCAN+rVV10 single point, 68 runs: from 17 s (28 atoms, 16 k-points) to 51 s (56 atoms, 2×2×2 k-mesh) on 16 vCPUs (AMD EPYC), summing to 36 min.", "Our DFT code, r²SCAN DFPT permittivity and Born charges with their ground state (28 atoms, 3×3×3 k-mesh): 2.6 min on 16 vCPUs (AMD EPYC).", "phonopy, phonon spectrum and thermal properties from given force constants (28 atoms): 5 s on 4 vCPUs (AMD EPYC).", "phonopy, phonon density of states from given force constants (28 atoms): 4 s on 4 vCPUs (AMD EPYC).", "phonopy, phonon dispersion from given force constants (28 atoms): 4 s on 4 vCPUs (AMD EPYC).", "Together these used 10 vCPU-hours."]}}